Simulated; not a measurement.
{"series": "Wet etching of GeH₂(SiH₃)–SiH₃, with 2 further water molecules", "what_changes": "the etchant", "about": "These values are gathered from the members' own records, and the series may have further members that aren't given here. A pair of members is compared in the methods that have both. The methods disagree on it if two put it in opposite orders, each by more than any stated margin, and it's otherwise too close to tell if one is within that margin. Signs are counted likewise. A percentage is null where the mean size is within the margin. Agreement between methods doesn't show that they're right.", "quantities": [{"quantity": "the free-energy barrier at 25 °C, in kJ/mol, as the largest rise from the separate reactants, their complex or an intermediate", "methods_and_checks": ["Each cluster is a free molecule, whose name gives the bond that breaks after a dash, or as atoms 1 and 2 of its SMILES, and one step's rate isn't a film's etch rate. The functionals' values are def2-TZVPD single points by PySCF 2.15.1, in SMD water unless another continuum is named, on B3LYP-D4's structures, which a learned potential proposed, and with B3LYP-D4's vibrations. Any CCSD(T) is Psi4 1.11's DLPNO, with MP2's correction to the basis limit and ωB97M-V's solvation. The separate reactants are the cluster alone, and the etchant with its waters, each at 1 mol/L but for water, which is pure. Every method's barrier is along the path whose top is the lowest found by ωB97M-V, though it may start from a minimum beside that path, and every method's highest free energy is on that same path, which needn't be the lowest by the other methods. These calculations missed their check against measurements. ωB97M-V's barriers are 13 kJ/mol (17%) off on average for molecules in water, and order 49 of 53 clearly different pairs rightly, but its differences are about as far off as the measured ones are large. Against films' etch rates it's 27 kJ/mol (30%) off for Si, Ge and their compounds, and 44 (54%) too low for metals' oxides. It orders only 24 of 35 clear pairs of films rightly, and wrongly makes nitride faster than silica in dilute HF, and Ge slower than Si in H₂O₂.", {"for": ["OH⁻"], "about": "Water's own path also runs in such a bath, so a barrier above water's doesn't mean that this etchant slows the step."}, {"for": ["H₂O₂, as an oxidant", "HO₂⁻, as an oxidant"], "about": "In our oxidations by peroxides, ωB97M-V is on average 14 kJ/mol (about 12% of the barrier) above CCSD(T) at 100 highest saddles whose O–O is over 1.7 Å, by up to 49, but on average level with it at 292 shorter ones. So a barrier with a long O–O is probably too high, and its choice between two mechanisms with unlike O–O lengths is unreliable."}, {"for": ["H₂O₂, as an oxidant", "HO₂⁻, as an oxidant"], "about": "The products' complex is the lowest oxidised form that was found, which may lie further steps beyond the last saddle."}], "members": [{"member": "water", "note": "Direct.", "ωB97M-V": 209.7, "PBE0-D3(BJ)": 201.6, "r²SCAN-D4": 201.7, "LC-ωPBE-D3(BJ)": 224.0, "CCSD(T)": 227.9, "ωB97M-V in C-PCM": 216.2}, {"member": "OH⁻", "note": "Direct.", "ωB97M-V": 104.1, "PBE0-D3(BJ)": 102.8, "r²SCAN-D4": 103.3, "LC-ωPBE-D3(BJ)": 114.2, "CCSD(T)": 113.6, "ωB97M-V in C-PCM": 98.0}, {"member": "HF", "note": "Direct.", "ωB97M-V": 190.6, "PBE0-D3(BJ)": 187.4, "r²SCAN-D4": 181.9, "LC-ωPBE-D3(BJ)": 199.3, "CCSD(T)": 212.5, "ωB97M-V in C-PCM": 210.2}, {"member": "F⁻", "note": "Direct.", "ωB97M-V": 152.9, "PBE0-D3(BJ)": 159.6, "r²SCAN-D4": 159.0, "LC-ωPBE-D3(BJ)": 172.4, "CCSD(T)": 172.4, "ωB97M-V in C-PCM": 151.1}, {"member": "HF₂⁻", "note": "Direct.", "ωB97M-V": 164.9, "PBE0-D3(BJ)": 170.7, "r²SCAN-D4": 160.2, "LC-ωPBE-D3(BJ)": 179.2, "CCSD(T)": 184.9, "ωB97M-V in C-PCM": 169.4}, {"member": "H₂O₂, as an oxidant", "note": "Oxidation in several steps.", "ωB97M-V": 147.1, "PBE0-D3(BJ)": 132.4, "r²SCAN-D4": 110.4, "LC-ωPBE-D3(BJ)": 167.6, "CCSD(T)": 150.9, "ωB97M-V in C-PCM": 154.8}, {"member": "HO₂⁻, as an oxidant", "note": "Oxidation in several steps. Its record lists a doubt.", "ωB97M-V": 48.9, "PBE0-D3(BJ)": 42.5, "r²SCAN-D4": 32.7, "LC-ωPBE-D3(BJ)": 74.1, "CCSD(T)": 39.7, "ωB97M-V in C-PCM": 39.6}], "agreement": {"margin": 4.0, "all methods": {"on_each_member's_sign": {"agree": 7, "disagree": 0}, "on_each_pair's_order": {"agree": 19, "disagree": 0, "too_close_to_tell": 2}}, "PBE0-D3(BJ) against ωB97M-V": {"on_each_member's_sign": {"agree": 7, "disagree": 0}, "on_each_pair's_order": {"agree": 21, "disagree": 0}, "mean_difference": -3.03, "mean_absolute_difference_as_percent_of_the_mean_size": 4.5, "mean_absolute_difference_in_changes_between_members_as_percent_of_their_mean_size": 14.4}, "r²SCAN-D4 against ωB97M-V": {"on_each_member's_sign": {"agree": 7, "disagree": 0}, "on_each_pair's_order": {"agree": 20, "disagree": 0, "too_close_to_tell": 1}, "mean_difference": -9.86, "mean_absolute_difference_as_percent_of_the_mean_size": 8.0, "mean_absolute_difference_in_changes_between_members_as_percent_of_their_mean_size": 24.2}, "LC-ωPBE-D3(BJ) against ωB97M-V": {"on_each_member's_sign": {"agree": 7, "disagree": 0}, "on_each_pair's_order": {"agree": 21, "disagree": 0}, "mean_difference": 16.1, "mean_absolute_difference_as_percent_of_the_mean_size": 11.1, "mean_absolute_difference_in_changes_between_members_as_percent_of_their_mean_size": 11.2}, "CCSD(T) against ωB97M-V": {"on_each_member's_sign": {"agree": 7, "disagree": 0}, "on_each_pair's_order": {"agree": 21, "disagree": 0}, "mean_difference": 12.0, "mean_absolute_difference_as_percent_of_the_mean_size": 10.0, "mean_absolute_difference_in_changes_between_members_as_percent_of_their_mean_size": 20.2}, "ωB97M-V in C-PCM against ωB97M-V": {"on_each_member's_sign": {"agree": 7, "disagree": 0}, "on_each_pair's_order": {"agree": 20, "disagree": 0, "too_close_to_tell": 1}, "mean_difference": 3.01, "mean_absolute_difference_as_percent_of_the_mean_size": 5.5, "mean_absolute_difference_in_changes_between_members_as_percent_of_their_mean_size": 18.2}}}, {"quantity": "the path's highest free energy above the separate reactants at 25 °C, in kJ/mol", "methods_and_checks": ["Each cluster is a free molecule, whose name gives the bond that breaks after a dash, or as atoms 1 and 2 of its SMILES, and one step's rate isn't a film's etch rate. The functionals' values are def2-TZVPD single points by PySCF 2.15.1, in SMD water unless another continuum is named, on B3LYP-D4's structures, which a learned potential proposed, and with B3LYP-D4's vibrations. Any CCSD(T) is Psi4 1.11's DLPNO, with MP2's correction to the basis limit and ωB97M-V's solvation. The separate reactants are the cluster alone, and the etchant with its waters, each at 1 mol/L but for water, which is pure. Every method's barrier is along the path whose top is the lowest found by ωB97M-V, though it may start from a minimum beside that path, and every method's highest free energy is on that same path, which needn't be the lowest by the other methods. These calculations missed their check against measurements. ωB97M-V's barriers are 13 kJ/mol (17%) off on average for molecules in water, and order 49 of 53 clearly different pairs rightly, but its differences are about as far off as the measured ones are large. Against films' etch rates it's 27 kJ/mol (30%) off for Si, Ge and their compounds, and 44 (54%) too low for metals' oxides. It orders only 24 of 35 clear pairs of films rightly, and wrongly makes nitride faster than silica in dilute HF, and Ge slower than Si in H₂O₂.", {"for": ["OH⁻"], "about": "Water's own path also runs in such a bath, so a barrier above water's doesn't mean that this etchant slows the step."}, {"for": ["H₂O₂, as an oxidant", "HO₂⁻, as an oxidant"], "about": "In our oxidations by peroxides, ωB97M-V is on average 14 kJ/mol (about 12% of the barrier) above CCSD(T) at 100 highest saddles whose O–O is over 1.7 Å, by up to 49, but on average level with it at 292 shorter ones. So a barrier with a long O–O is probably too high, and its choice between two mechanisms with unlike O–O lengths is unreliable."}, {"for": ["H₂O₂, as an oxidant", "HO₂⁻, as an oxidant"], "about": "The products' complex is the lowest oxidised form that was found, which may lie further steps beyond the last saddle."}], "members": [{"member": "water", "ωB97M-V": 209.7, "PBE0-D3(BJ)": 201.6, "r²SCAN-D4": 201.7, "LC-ωPBE-D3(BJ)": 224.0, "CCSD(T)": 227.9, "ωB97M-V in C-PCM": 216.2}, {"member": "OH⁻", "ωB97M-V": 104.1, "PBE0-D3(BJ)": 102.8, "r²SCAN-D4": 103.3, "LC-ωPBE-D3(BJ)": 114.2, "CCSD(T)": 113.6, "ωB97M-V in C-PCM": 98.0}, {"member": "HF", "ωB97M-V": 190.6, "PBE0-D3(BJ)": 187.4, "r²SCAN-D4": 181.9, "LC-ωPBE-D3(BJ)": 199.3, "CCSD(T)": 212.5, "ωB97M-V in C-PCM": 210.2}, {"member": "F⁻", "ωB97M-V": 152.9, "PBE0-D3(BJ)": 159.6, "r²SCAN-D4": 159.0, "LC-ωPBE-D3(BJ)": 172.4, "CCSD(T)": 172.4, "ωB97M-V in C-PCM": 151.1}, {"member": "HF₂⁻", "ωB97M-V": 164.9, "PBE0-D3(BJ)": 170.7, "r²SCAN-D4": 160.2, "LC-ωPBE-D3(BJ)": 179.2, "CCSD(T)": 184.9, "ωB97M-V in C-PCM": 169.4}, {"member": "H₂O₂, as an oxidant", "ωB97M-V": 147.1, "PBE0-D3(BJ)": 132.4, "r²SCAN-D4": 110.4, "LC-ωPBE-D3(BJ)": 167.6, "CCSD(T)": 150.9, "ωB97M-V in C-PCM": 154.8}, {"member": "HO₂⁻, as an oxidant", "ωB97M-V": 48.9, "PBE0-D3(BJ)": 42.5, "r²SCAN-D4": 32.7, "LC-ωPBE-D3(BJ)": 74.1, "CCSD(T)": 39.7, "ωB97M-V in C-PCM": 39.6}], "agreement": {"margin": 4.0, "all methods": {"on_each_member's_sign": {"agree": 7, "disagree": 0}, "on_each_pair's_order": {"agree": 19, "disagree": 0, "too_close_to_tell": 2}}, "PBE0-D3(BJ) against ωB97M-V": {"on_each_member's_sign": {"agree": 7, "disagree": 0}, "on_each_pair's_order": {"agree": 21, "disagree": 0}, "mean_difference": -3.03, "mean_absolute_difference_as_percent_of_the_mean_size": 4.5, "mean_absolute_difference_in_changes_between_members_as_percent_of_their_mean_size": 14.4}, "r²SCAN-D4 against ωB97M-V": {"on_each_member's_sign": {"agree": 7, "disagree": 0}, "on_each_pair's_order": {"agree": 20, "disagree": 0, "too_close_to_tell": 1}, "mean_difference": -9.86, "mean_absolute_difference_as_percent_of_the_mean_size": 8.0, "mean_absolute_difference_in_changes_between_members_as_percent_of_their_mean_size": 24.2}, "LC-ωPBE-D3(BJ) against ωB97M-V": {"on_each_member's_sign": {"agree": 7, "disagree": 0}, "on_each_pair's_order": {"agree": 21, "disagree": 0}, "mean_difference": 16.1, "mean_absolute_difference_as_percent_of_the_mean_size": 11.1, "mean_absolute_difference_in_changes_between_members_as_percent_of_their_mean_size": 11.2}, "CCSD(T) against ωB97M-V": {"on_each_member's_sign": {"agree": 7, "disagree": 0}, "on_each_pair's_order": {"agree": 21, "disagree": 0}, "mean_difference": 12.0, "mean_absolute_difference_as_percent_of_the_mean_size": 10.0, "mean_absolute_difference_in_changes_between_members_as_percent_of_their_mean_size": 20.2}, "ωB97M-V in C-PCM against ωB97M-V": {"on_each_member's_sign": {"agree": 7, "disagree": 0}, "on_each_pair's_order": {"agree": 20, "disagree": 0, "too_close_to_tell": 1}, "mean_difference": 3.01, "mean_absolute_difference_as_percent_of_the_mean_size": 5.5, "mean_absolute_difference_in_changes_between_members_as_percent_of_their_mean_size": 18.2}}}, {"quantity": "the free energy of the whole reaction with the neutral reagent, between separate molecules with no explicit water at 25 °C, in kJ/mol", "methods_and_checks": ["Each cluster is a free molecule, whose name gives the bond that breaks after a dash, or as atoms 1 and 2 of its SMILES, and one step's rate isn't a film's etch rate. The functionals' values are def2-TZVPD single points by PySCF 2.15.1, in SMD water unless another continuum is named, on B3LYP-D4's structures, which a learned potential proposed, and with B3LYP-D4's vibrations. Any CCSD(T) is Psi4 1.11's DLPNO, with MP2's correction to the basis limit and ωB97M-V's solvation. The separate reactants are the cluster alone, and the etchant with its waters, each at 1 mol/L but for water, which is pure.", "Against eight measured equilibria, ωB97M-V's net reactions are 28 kJ/mol (109%) too favourable for the four in which HF replaces a borate's OH, and 6 (47%) off on average for the rest.", {"for": ["HF"], "about": "Against the NBS tables (Wagman et al., J. Phys. Chem. Ref. Data 11, Suppl. 2, 1982), ωB97M-V in SMD hydrates a lone HF 14 kJ/mol (43%) too weakly, and a water 4 kJ/mol (16%) too strongly, which by itself makes the side with HF too high."}], "members": [{"member": "water", "ωB97M-V": -3.8, "PBE0-D3(BJ)": 12.1, "r²SCAN-D4": 2.0, "LC-ωPBE-D3(BJ)": 5.4, "CCSD(T)": 4.0, "ωB97M-V in C-PCM": -3.7}, {"member": "HF", "ωB97M-V": -35.2, "PBE0-D3(BJ)": -17.0, "r²SCAN-D4": -30.0, "LC-ωPBE-D3(BJ)": -25.3, "CCSD(T)": -23.0, "ωB97M-V in C-PCM": -32.1}, {"member": "H₂O₂, as an oxidant", "ωB97M-V": -418.4, "PBE0-D3(BJ)": -397.1, "r²SCAN-D4": -407.7, "LC-ωPBE-D3(BJ)": -411.7, "CCSD(T)": -424.4, "ωB97M-V in C-PCM": -416.4}], "agreement": {"margin": 4.0, "all methods": {"on_each_member's_sign": {"agree": 2, "disagree": 0, "too_close_to_tell": 1}, "on_each_pair's_order": {"agree": 3, "disagree": 0}}, "PBE0-D3(BJ) against ωB97M-V": {"on_each_member's_sign": {"agree": 2, "disagree": 0, "too_close_to_tell": 1}, "on_each_pair's_order": {"agree": 3, "disagree": 0}, "mean_difference": 18.5, "mean_absolute_difference_as_percent_of_the_mean_size": 12.1, "mean_absolute_difference_in_changes_between_members_as_percent_of_their_mean_size": 1.3}, "r²SCAN-D4 against ωB97M-V": {"on_each_member's_sign": {"agree": 2, "disagree": 0, "too_close_to_tell": 1}, "on_each_pair's_order": {"agree": 3, "disagree": 0}, "mean_difference": 7.23, "mean_absolute_difference_as_percent_of_the_mean_size": 4.7, "mean_absolute_difference_in_changes_between_members_as_percent_of_their_mean_size": 1.3}, "LC-ωPBE-D3(BJ) against ωB97M-V": {"on_each_member's_sign": {"agree": 2, "disagree": 0, "too_close_to_tell": 1}, "on_each_pair's_order": {"agree": 3, "disagree": 0}, "mean_difference": 8.6, "mean_absolute_difference_as_percent_of_the_mean_size": 5.6, "mean_absolute_difference_in_changes_between_members_as_percent_of_their_mean_size": 0.8}, "CCSD(T) against ωB97M-V": {"on_each_member's_sign": {"agree": 2, "disagree": 0, "too_close_to_tell": 1}, "on_each_pair's_order": {"agree": 3, "disagree": 0}, "mean_difference": 4.67, "mean_absolute_difference_as_percent_of_the_mean_size": 5.7, "mean_absolute_difference_in_changes_between_members_as_percent_of_their_mean_size": 4.4}, "ωB97M-V in C-PCM against ωB97M-V": {"on_each_member's_sign": {"agree": 2, "disagree": 0, "too_close_to_tell": 1}, "on_each_pair's_order": {"agree": 3, "disagree": 0}, "mean_difference": 1.73, "mean_absolute_difference_as_percent_of_the_mean_size": 1.1, "mean_absolute_difference_in_changes_between_members_as_percent_of_their_mean_size": 0.7}}}]}